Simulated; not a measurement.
{"formula": "Ca3Ga3TaSi2O14", "space_group": "P321", "property": "the elastic constants, and the bulk, shear and Young's moduli", "method": {"name": "small strains, starting from the crystal as relaxed in RPBE", "program": "our DFT code", "run_in": "RPBE", "as_run": ["Our DFT code strained the relaxed crystal, in RPBE."], "in_general": "The cell is strained slightly along each independent direction, its atoms are relaxed, and the elastic constants are read from the stresses, in the ground state's own method and magnetic order. The moduli are Hill's means for a dense polycrystal at 0 K. They say how a perfect crystal gives at first, and nothing of when it yields or breaks. Our DFT code, VASP or ABINIT gives the forces and stresses, and our own scripts fit the constants to them. Outside our DFT code they also relax the atoms, and they correct VASP's stress for its cutoff."}, "notes": ["Our DFT code strained the relaxed crystal, in RPBE."], "caution": "Some of these results are doubtful; see the notes after them.", "structure": {"cell": {"a": 8.316, "c": 5.07}, "sites": [["Ca", "3e", 0.4201, 0, 0], ["Ga", "3f", 0.7411, 0, 0.5], ["Ta", "1a", 0, 0, 0], ["Si", "2d", "1/3", "2/3", 0.5496], ["O", "2d", "1/3", "2/3", 0.2314], ["O", "6g", 0.0894, 0.2245, 0.2326], ["O", "6g", 0.1546, 0.6741, 0.6886]], "relaxed_in": "RPBE", "starting_structure": "a measured one from the Crystallography Open Database"}, "values": {"bulk_modulus_in_GPa": null, "shear_modulus_in_GPa": null, "Young's_modulus_in_GPa": null}, "notes_on_the_results": {"notes": ["Stiffness: a strain of about 1% moves atoms by up to 0.16 Å, too far for the stresses to be taken as linear in it, so there are no reliable elastic constants. The crystal is very soft along that motion, or unstable. Atoms of the site Ca move furthest, one of them roughly along [120], under the strain ε₃ = −1%, ε₄ = −0.8%, ε₅ = +1.3% (x along a and y in the plane of a and b).", "A linear fit to the stresses all the same gives, in GPa, C₁₁ = 123, C₁₂ = 60.0, C₁₃ = 61.2, C₃₃ = 190, C₄₄ = 7.6, C₁₄ = 3.4 (atoms relaxed under strains of about 1%, x along a and y in the plane of a and b). Hill's mean of those gives a bulk modulus of 87.4 GPa and a shear modulus of 20.0 GPa. These numbers may be far off, and don't count as results."]}, "run_times": {"this_calculation": ["Our DFT code, RPBE relaxation in a fixed cell for the elastic constants, 4 runs (23 atoms, 72 k-points): from 42 s (8 steps) to 1.7 min (16 steps) on 16 vCPUs (AMD EPYC), summing to 4.1 min."]}}